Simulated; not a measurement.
{"material": "amorphous SiO₂/largely crystalline HfO₂ with an oxide layer of 50% Dy and 50% Li", "family": "dipole layers between amorphous silica and largely crystalline hafnia", "design": {"dopant": "Li", "codopant": "Dy", "share": 50}, "added_cations_1e14_per_cm2": {"Dy": 3.63, "Li": 3.63}, "method": "Learned potentials made this structure. NEP89 quenched the two films, and PET-MAD relaxed them, and then, with every mass set to 25 u, melted the middle of the stack at 5000 K, held it at 3200 K for 4.5 ps, cooled it to 1400 K in 9 ps and then to 100 K, and relaxed it. r²SCAN in our DFT code at 500 eV (PAW, Γ point, dipole correction) then relaxed it for up to 12 steps, towards 0.12 eV/Å. Atoms tagged 0 stayed where the potentials put them, and those tagged 2 moved as one body. The undoped stacks' and crystalline oxides' values were calculated beforehand in our DFT code, with the same PAW files. A threshold shift is the vacuum step of a blank, which is the same stack with a layer of HfO₂, less this stack's. The learned potential is poor for open 4f shells, so it melted Y in place of Dy, and only the DFT relaxation tells the two apart. There Dy is trivalent, with its 4f electrons held in the core, so their levels are left out of the gap.", "check_against_measurements": {"summary": "This method missed its check against measured shifts twice. At first, against the stack with no layer, only three of La, Al, Y, Mg and Sc had the right sign, where four were asked. The blank was brought in after that, and Ti, Ta, Sr and three lanthanides were tried, the last with Y standing in for them in the melt. Differences between layers were then 0.32 V off (root mean square), where 0.25 was allowed and predicting no change gives 0.44. Against the blank, ten of the 11 shifts were too negative, and two of the three measured as positive weren't reproduced. The most negative shift was about twice the largest reported for it, and for the four new elements with negative measured shifts, differences were no better than predicting none. So the check supports a large change's direction, and not its size. Most measured doses are unknown, and two values are inferred from abstracts. The other elements, and the gap, thickness and energy, are unchecked.", "properties": {"threshold shift": {"bar": "missed, with differences between layers 0.32 V off, where 0.25 was allowed and predicting no change gives 0.44, and two of three measured positive shifts not reproduced", "least_change_taken_as_resolved": "0.75 V"}}}, "limits": "There is no silicon channel, gate metal or fixed charge, and the layer was put at the interface by hand. The potentials have no explicit long-range electrostatics. PET-MAD's energies favour large dipoles more than r²SCAN's do, so it probably exaggerates differences between layers. The slab's free faces can set its gap. The melt's height is fixed by an assumed volume for each oxide, which the added thickness mostly repeats.", "caution": "Some of these results are doubtful; see the notes after them.", "zero_of_the_shifts": "The blank only adds HfO₂ to HfO₂, which should shift nothing, yet its vacuum step lies 0.26 ± 0.05 V from that of the stack with no layer, for an unknown cause. So the zero of these shifts is unsure by about that much, and those from the blank were mostly more negative than the measured ones.", "cells": 128, "threshold_shift_V": {"mean": -0.614, "standard_error": 0.071}, "added_thickness_angstrom": {"mean": 1.71, "standard_error": 0.023}, "slab_gap_r2SCAN_plus_HSE06_opening_eV": {"mean": 4.966, "standard_error": 0.05}, "energy_per_cation_from_crystalline_oxide_eV": {"mean": -0.39, "standard_error": 0.03}, "single_cells_shifts_V": [-1.24, -0.92, 0.08, -0.02, -1.51, -0.17, 0.51, -1.6, -0.79, -0.07, -0.5, -0.4, -2.53, -1.66, 1.7, -0.34, -0.53, -1.55, 0.06, 0.69, -1.48, -1.55, 0.14, -0.2, 0.05, -0.71, -1.29, 0.47, -1.36, 0.26, 0.43, -1.36, -0.63, -0.38, -1.62, -0.01, -0.31, -0.65, -0.7, -0.58, -0.83, 0.09, -1.07, -0.36, -0.06, 0.33, 0.07, 0.55, -0.46, -1.59, -0.87, -0.93, -0.06, -1.36, 0.71, -1.84, -1.12, -0.92, -0.83, -0.95, -0.6, -0.26, 0.07, -0.11, -1.32, -1.07, -0.36, 0.0, -1.51, -1.63, 0.47, -0.47, -0.32, -1.34, 0.43, -0.27, -1.44, -0.87, -1.17, 0.29, -1.55, -0.74, -1.57, -0.31, 0.02, -0.68, -0.61, 0.08, -1.32, -1.49, -0.86, 0.02, 0.17, 0.98, 1.51, 0.37, -1.19, -0.7, -0.68, -2.1, -0.35, -1.36, -1.1, -0.81, -0.53, -2.06, 1.21, 0.66, 0.52, -2.16, -1.28, -1.69, -1.57, -1.4, -0.0, -0.43, -0.18, -1.86, -0.41, -1.1, -0.2, -1.6, -0.16, -1.66, -1.45, 0.32, -0.82, -1.22], "report": "Means over 128 cells, each ± its standard error. Learned potentials melted, quenched and relaxed them, and r²SCAN relaxed their middles further.\nThreshold shift from the blank: −0.61 ± 0.07 V. Single cells scatter by 0.81 V, with quartiles of −1.32, −0.62 and −0.00 V.\nThat is a dipole of −0.22 ± 0.03 D for each added cation, counted positive where the hafnia's side is positive.\nFrom the stack with no layer, the shift would be −0.35 ± 0.08 V. The check against measurements didn't settle which zero is better.\nFormal ionic charges on the same atoms, with no electronic screening, would give −0.33 ± 0.28 V from the blank.\nIn 4 of the cells, HSE06 at fixed atoms moves the shift by −0.01 ± 0.04 V. That isn't included.\nMeasured with Dy alone, in other stacks: about −0.25 V from a 1 nm cap, of which an unknown share reached the interface (Van Elshocht et al., Journal of Vacuum Science and Technology B 27, 209, 2009).\nNo measured shift was compared for Li.\nDy: effective coordination number 5.2, with Dy–O bonds of 2.25 Å. Of its oxygens, 50% also bind Si and 61% Hf. Its depths have a standard deviation of 1.7 Å.\nLi: effective coordination number 3.1, with Li–O bonds of 1.96 Å. Of its oxygens, 64% also bind Si and 48% Hf. Its depths have a standard deviation of 2.8 Å.\nAgainst the stack with no layer, Si–O–Si bridges change by −2.5 ± 0.2 a cell, and oxygens on just one Si by +5.2 ± 0.4. Against the blank, whose HfO₂ itself opens about two bridges, they change by −0.5 ± 0.2 and +1.1 ± 0.4.\nThickness added to the stack with no layer: +1.71 ± 0.02 Å. The melt was held 1.81 Å taller, by an assumed 24.9 Å³ for each added cation with its oxygen, so this thickness mostly repeats an input.\nGap of the whole slab: 4.97 ± 0.05 eV, against 5.09 in the blank. It is r²SCAN's mean of 3.94 eV, plus the 1.03 eV that HSE06 adds in 4 of the cells.\nIn r²SCAN the highest filled state lies 94% on O, with 32% in the two unmelted outer layers. In r²SCAN the lowest empty state lies 48% on O, 41% on Hf, 7% on Si, with 62% in the two unmelted outer layers. A state's shares are as our DFT code divides it among the atoms, and another division would give other shares.\nEnergy to take in a cation from Dy₂O₃ (space group 206, relaxed in r²SCAN in VASP) and Li₂O (space group 225, relaxed in r²SCAN in VASP): −0.39 ± 0.03 eV. It includes what the fast quench leaves in the glass.\nThe learned potential is poor for open 4f shells, so it melted Y in place of Dy, and only the DFT relaxation tells the two apart. There Dy is trivalent, with its 4f electrons held in the core, so their levels are left out of the gap.\nr²SCAN's root mean square force on the melted atoms was 0.20 eV/Å before it relaxed them. The largest force left in a cell has a median of 0.10 eV/Å, and is at most 4.32.", "notes_on_the_results": {"known_limit": "Where our DFT code holds a lanthanide's 4f shell in the core, it uses pslibrary's PAW files with an added f projector. That projector was set by agreement with VASP, so a repeat in VASP isn't wholly independent. "}, "run_times": ["melt and quench of 2 cells with the learned potential PET-MAD, 64 runs (160 atoms): 2,082 to 7,195 s each on 4 vCPUs (AMD EPYC, Intel Xeon).", "r²SCAN relaxation in our DFT code, 128 runs (160 atoms): 103 to 866 s each on 16 vCPUs (AMD EPYC, Intel Xeon).", "HSE06 single point in our DFT code, 4 runs (160 atoms): 633 to 886 s each on 16 vCPUs (AMD EPYC, Intel Xeon)."]}